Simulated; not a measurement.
{"formula": "LaMg5Cu2", "space_group": "Immm", "property": "relaxed structure and formation energy", "method": {"name": "r²SCAN", "program": "dft", "known_error": "On alloys and other crystals with few anions or none in our tests, it missed measured formation enthalpies by 0.05 eV per atom and volumes by 1.5% on average. Its competing phases and elements may have used any of our builds. Put on one zero, their energies agreed within 0.13 meV per atom in nine of ten, but about one magnetic run in fifty ended in another state."}, "notes": ["A learned potential took the relaxation's first steps, and DFT finished it. No distortion of lower symmetry was looked for, except any that an order of spins or orbitals brings, so the crystal may be unstable against one.", "The hull is built from a list of measured and predicted phases of these elements, in the same method. Most of those were relaxed by a learned potential and then loosely by DFT, which in a few left the potential's cell as it was.", "In our tests the cohesive energies of 22 transition metals missed by 0.4 eV per atom on average, and a compound carries its elements' errors in proportion.", "The states at the Fermi level are averaged over about 0.1 eV.", "A label such as Mg1 counts that element's sites, in the structure's order.", "The formation energy is relative to double hcp La, hcp Mg and fcc Cu.", "Our list of phases has no other structure of this formula, so none was compared."], "values": {"formation_energy_eV_per_atom": -0.107, "energy_above_hull_meV_per_atom": 25, "cohesive_energy_eV_per_atom": 2.64, "band_gap_eV": 0.0, "states_at_fermi_level_per_eV_per_atom": 0.56, "unenhanced_sommerfeld_coefficient_mJ_per_K2_per_mol_of_atoms": 1.33, "density_g_per_cm3": 3.7, "volume_Å3_per_atom": 21.75, "magnetic_order": "none", "dimensions_of_bonding": 3, "is_polar": false, "nearest_neighbours_Å": {"Mg–Cu": 2.65, "La–Cu": 3.22}, "neighbours": {"La": "4 Cu at 3.22 Å and 8 Mg at 3.67 Å", "Mg1": "2 Cu at 2.66 Å (180° apart) and 8 Mg at 3.06 Å", "Mg2": "3 Cu (1 at 2.65 and 2 at 2.80 Å), 6 Mg at 2.98 to 3.25 Å and 2 La at 3.67 Å", "Cu": "7 Mg (2 at 2.65, 1 at 2.66 and 4 at 2.80 Å) and 2 La at 3.22 Å"}, "lowest_mixture_of_other_formulas": [{"formula": "LaMg3", "space_group": "Fm-3m", "share_of_atoms": 0.5, "formation_energy_eV_per_atom": -0.152, "structure_is_from": "the Materials Project"}, {"formula": "MgCu2", "space_group": "Fd-3m", "share_of_atoms": 0.25, "formation_energy_eV_per_atom": -0.126, "structure_is_from": "the Materials Project"}, {"formula": "Mg2Cu", "space_group": "Fddd", "share_of_atoms": 0.25, "formation_energy_eV_per_atom": -0.095, "structure_is_from": "the Materials Project"}], "energy_above_that_mixture_meV_per_atom": 25}, "structure": {"cell": {"a": 4.218, "b": 8.088, "c": 10.203}, "sites": [["La", "2a", 0, 0, 0], ["Mg", "2d", 0.5, 0, 0.5], ["Mg", "8l", 0, 0.1877, 0.3408], ["Cu", "4j", 0.5, 0, 0.2391]], "relaxed_in": "r²SCAN", "before_relaxation": {"source": "a calculated one from the Alexandria database", "space_group": "Immm", "cell": {"a": 4.311, "b": 8.069, "c": 10.109}, "sites": [["La", "2a", 0, 0, 0], ["Mg", "2d", 0.5, 0, 0.5], ["Mg", "8l", 0, 0.1872, 0.3413], ["Cu", "4j", 0.5, 0, 0.2375]]}}, "notes_on_the_results": {"notes": ["The relaxed crystal is itself among the listed phases, one from Alexandria.", "No lower state came from starting with parallel spins."]}, "run_times": {"relaxation_and_ground_state": ["The learned potential PET-MAD, first guess at the structure, which DFT may not use (8 atoms): 11 s on 4 vCPUs (AMD EPYC).", "r²SCAN single point (8 atoms, 72 k-points, spin-polarised): 14 s on 4 vCPUs (AMD EPYC).", "r²SCAN relaxation (8 atoms, 288 k-points, 6 steps): 12 s on 16 vCPUs (AMD EPYC).", "r²SCAN single point, 4 runs (8 atoms): from 10 s (288 k-points, light settings) to 19 s (540 k-points) on 4 vCPUs (AMD EPYC), summing to 65 s.", "r²SCAN single point with band energies (8 atoms, 288 k-points, bands at 210 k-points): 10 s on 16 vCPUs (AMD EPYC).", "Together these used 12 vCPU-minutes."]}}